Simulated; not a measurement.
{"title": "Later ligand exchange, on amorphous SiO₂ with 4.1 OH per nm²: first SiCl₄ binds at O–H and loses Cl as HCl; and in this step the grafted group loses Cl as HCl to another O–H", "sort": "later ligand exchange", "process": "Steps of this sort occur in a precursor's half-cycle of atomic layer deposition. These molecules and this surface are one of many combinations that were calculated for comparison, and need not be a working process.", "equation": "O–H* + O–SiCl₃* → (O)₂SiCl₂* + HCl", "notation": "A star marks what is bound to the surface. The atoms before a grafted atom count the surface's hydrogens that its ligands have taken, and it may be bonded to more.", "surface": "amorphous SiO₂ with 4.1 OH per nm², carrying the product of O–H* + SiCl₄ → O–SiCl₃* + HCl. Its Si atom is bonded to one O of the face's own", "molecules": ["SiCl₄, silicon tetrachloride", "HCl, hydrogen chloride"], "series": [{"series": "on several surfaces: first SiCl₄ binds at X–H and loses Cl as HCl; and in this step the grafted group loses Cl as HCl to another X–H", "what_changes": "the surface", "here": "amorphous SiO₂ with 4.1 OH per nm²"}, {"series": "on amorphous SiO₂ with 4.1 OH per nm²: first MCl₄ binds at O–H and loses Cl as HCl; and in this step the grafted group loses Cl as HCl to another O–H", "what_changes": "the central atom M", "here": "Si"}, {"series": "on amorphous SiO₂ with 4.1 OH per nm²: first SiL₄ binds at O–H and loses L as HL; and in this step the grafted group loses L as HL to another O–H", "what_changes": "the ligand L", "here": "Cl"}, {"series": "on amorphous SiO₂ with 4.1 OH per nm²: first a precursor of Si binds at O–H and loses Cl as HCl; and in this step the grafted group loses Cl as HCl to another O–H", "what_changes": "the rest of the precursor", "here": "SiCl₄"}, {"series": "on amorphous SiO₂ with 4.1 OH per nm²: SiCl₄ loses one Cl after another, the first as it arrives from the gas", "what_changes": "the number of ligands already lost", "here": 1}], "method": {"slab": "The slab was cut from a glass that the learned potential PET-MAD-S 1.6 quenched from the melt, and that r²SCAN+rVV10 relaxed to zero stress. Its lower part is held, and the cut bonds there are capped with H or OH. That potential chose which silanols to condense, and annealed the top, and r²SCAN+rVV10 then chose among several forms. This is one patch of 1.5 nm² of one glass, whose sites differ from each other and from other patches'. It has strained small rings, and hollows about 5 Å deep. The first exchange was kept to silanols with another Si's within 3.2 Å, so that a second is in reach. For this record DFT relaxed all but the 34 held atoms of the slab's 104 (Si₃₀H₁₁O₆₀Cl₃), in a periodic cell of 12.05 by 12.04 Å at 91° (1.45 nm²) that is 25 Å high.", "dft": "Plane-wave PAW DFT in our DFT code, with a cutoff of 540 eV (around which the plane waves fade out), the Γ point alone, Gaussian smearing of 0.01 eV and a dipole correction. Each gas is one molecule in a box, at the same cutoff. Structures were converged on r²SCAN+rVV10's own forces, to 0.03 eV/Å unless a doubt says otherwise, by our optimiser, in which a learned potential only chooses the next point. Each energy is then a single point with a search for lower electronic states, magnetic ones included. The values in HSE06-D3(BJ), rev-vdW-DF2, RPBE and ωB97M-V are such single points on r²SCAN+rVV10's structures, and not those methods' own minima or saddles. RPBE has no dispersion term, so can put a state that dispersion binds, as it does a large adsorbed molecule, far too high.", "search": "Paths were searched with the potential PET-MAD (PET-MAD-S 1.6, learned from r²SCAN without spin), with D3(BJ) added. From 15 choices of reacting atoms it relaxed 211 poses with the bonds half made, tried to climb from 32 of them to saddles, and drove the bonds from 20 other starts, and found 42 paths, repeats included. The choices were of these sorts: at an OH bonded to one Si, with that group's own hydrogen; at an OH bonded to one Si, whose proton is passed on by an OH bonded to one Si. A second learned potential made 176 further searches for saddles. 6 of the lowest paths were then tried in DFT. The record gives one that runs downhill from the gas if there is one, and otherwise the lowest, preferring those without side reactions. Each saddle has a negative curvature in DFT, and was followed down on both sides. A lower path, or another reaction altogether, may exist.", "clusters": "A value “on a cluster” is the slab's in ωB97M-V, plus the named method's less ωB97M-V's on H9Cl3O3Si3, which is cut from each structure around the reacting atoms, with H on its 7 cut bonds. A gas is its own cluster. Those runs are our DFT code's, all-electron and scalar-relativistic, with the functionals in x2c-TZVPPall with added diffuse functions, and with no counterpoise correction. CCSD(T) is on restricted Hartree–Fock orbitals, with a frozen core and frozen natural orbitals, in x2c-TZVPPall, and MP2 adds the step to x2c-QZVPPall with diffuse functions, without extrapolating. Whatever the cluster leaves out, such as most of a molecule's binding by dispersion, stays the hybrid's. As a test of the cut, the change from r²SCAN+rVV10 to ωB97M-V in the barrier differs by 0.00 eV between cluster and slab, or 0% of that value.", "zero_point_terms": "They are harmonic, from the vibrations of 11 atoms at and around the reacting bonds, with all the others held. Each is for r²SCAN+rVV10's own states, and needn't suit a method whose value is between others.", "warnings": "The optimiser's points go through the program's interface for dynamics, which can warn of a trajectory's energy whenever the search jumps to an unrelated structure. A real change of electronic state at a given structure shows against its single point, and is then listed as a doubt."}, "known_errors": ["This sort of step missed our check against measurements. Against 4 measured apparent activation energies, of silanes with silica's OH and of water with Al–CH₃, with zero-point terms added, r²SCAN+rVV10 was off by 0.27 eV on average (31% of their mean size), and too low in 2. On the same structures the error was 0.26 eV (30%) in HSE06-D3(BJ), 0.28 eV (33%) in rev-vdW-DF2, 0.48 eV (56%) in RPBE. Of 5 differences over 0.3 eV between those cases, r²SCAN+rVV10 had the right sign in 3, and was off by 0.45 eV (55%) on average. One reference was measured in supercritical CO₂, and one is our slope through two measured rates. No barrier of a metal precursor, or on a nitride, was checked. As a rough test of energies, one molecule's ligand exchanges in r²SCAN+rVV10 released this share of a whole cycle's measured heat, which includes the film's condensation: 72% for Al₂O₃.", "In 97 random steps of this kind, searched with one potential, a second search with twice the tries found a path more than 0.1 eV lower, or one with no barrier, in 16, where barriers averaged 0.9 eV. Three slower ones hadn't ended, and neither search can find a mechanism that wasn't among its routes.", "On our structures, mostly of non-metals, VASP's single points repeated 133 of r²SCAN+rVV10's barriers to 0.008 eV on average (1% of their mean size), and 159 reaction energies to 0.012 eV (1%). A finer k-mesh moved such values by under 0.01 eV on average (under 1%), and by 0.17 eV at most.", "Energies are electronic ones, extrapolated to no smearing, with no zero-point, thermal or entropy terms and no spin–orbit coupling. They hold for this slab and coverage, and the slab's size wasn't varied for this case."], "reacting_bonds": {"site_and_mechanism": "at an OH bonded to one Si, whose proton is passed on by an OH bonded to one Si", "bonds_to_form": ["H99–Cl104", "Si101–O96", "H97–O98"], "bonds_to_break": ["O98–H99", "Si101–Cl104", "O96–H97"]}, "outcome": "Two saddles were found on the path.", "values": [{"quantity": "barrier", "definition": "The energy of saddle 2 less that of the surface before the step. It's the path's largest rise from a minimum to a later saddle. The path itself starts 0.03 eV above the latter, and no barrier between those two was calculated.", "eV": {"r²SCAN+rVV10": 1.13, "CCSD(T) on a cluster": 1.32, "HSE06-D3(BJ)": 1.23, "rev-vdW-DF2": 1.08, "RPBE": 1.38, "ωB97M-V": 1.26}, "agreement": "The slab's 4 methods with dispersion span 0.18 eV, or 16% of r²SCAN+rVV10's value.", "zero_point_term_to_add_eV": {"r²SCAN+rVV10": -0.1}}, {"quantity": "reverse barrier", "definition": "The energy of saddle 2 less that of the path's end. It's the largest such rise on the way back from the path's end.", "eV": {"r²SCAN+rVV10": 1.01, "CCSD(T) on a cluster": 1.27, "HSE06-D3(BJ)": 1.05, "rev-vdW-DF2": 0.96, "RPBE": 1.26, "ωB97M-V": 1.16}, "agreement": "The slab's 4 methods with dispersion span 0.20 eV, or 20% of r²SCAN+rVV10's value.", "zero_point_term_to_add_eV": {"r²SCAN+rVV10": -0.03}}, {"quantity": "reaction energy", "definition": "The energy of the products apart less that of the surface before the step. It's negative where the step releases energy. The surface after was relaxed from this path's end, and may not be in its lowest form.", "eV": {"r²SCAN+rVV10": 0.36, "CCSD(T) on a cluster": 0.26, "HSE06-D3(BJ)": 0.44, "rev-vdW-DF2": 0.35, "RPBE": 0.17, "ωB97M-V": 0.32}, "agreement": "The slab's 4 methods with dispersion agree on the sign, and span 0.12 eV, or 33% of r²SCAN+rVV10's value. RPBE, without dispersion, has the same sign as r²SCAN+rVV10.", "zero_point_term_to_add_eV": {"r²SCAN+rVV10": -0.12}}, {"quantity": "reaction energy before anything leaves", "definition": "The energy of the path's end less that of the surface before the step.", "eV": {"r²SCAN+rVV10": 0.12, "CCSD(T) on a cluster": 0.05, "HSE06-D3(BJ)": 0.18, "rev-vdW-DF2": 0.13, "RPBE": 0.11, "ωB97M-V": 0.1}, "agreement": "The slab's 4 methods with dispersion agree on the sign, and span 0.08 eV, or 67% of r²SCAN+rVV10's value. RPBE, without dispersion, has the same sign as r²SCAN+rVV10.", "zero_point_term_to_add_eV": {"r²SCAN+rVV10": -0.07}}, {"quantity": "desorption energy of what leaves", "definition": "The energy of the products apart less that of the path's end. It includes the surface's relaxation afterwards, and no barrier to it was searched for.", "eV": {"r²SCAN+rVV10": 0.25, "CCSD(T) on a cluster": 0.21, "HSE06-D3(BJ)": 0.26, "rev-vdW-DF2": 0.22, "RPBE": 0.06, "ωB97M-V": 0.22}, "agreement": "The slab's 4 methods with dispersion agree on the sign, and span 0.04 eV, or 16% of r²SCAN+rVV10's value. RPBE, without dispersion, has the same sign as r²SCAN+rVV10.", "zero_point_term_to_add_eV": {"r²SCAN+rVV10": -0.05}}], "rate_constants": {"about": "log₁₀ of rates in s⁻¹ over one saddle at one site, by harmonic transition-state theory. Each takes its method's energies, and r²SCAN+rVV10's quantum vibrations of the atoms that the zero-point terms cover, with those under 50 cm⁻¹ raised to that. The spread is that of the methods with dispersion. It isn't the whole error, since tunnelling, other paths, anharmonic motion and the other atoms' entropy are left out. None is given where a barrier is too low for the theory, or from a molecule that the method binds by under 3kT. They haven't been checked against measurements, and aren't rates of growth or etching.", "tables": [{"of": "From the surface before the step over saddle 2.", "rates": [{"celsius": 100, "log10_per_second": {"r²SCAN+rVV10": -2.4, "CCSD(T) on a cluster": -5.1, "HSE06-D3(BJ)": -3.7, "rev-vdW-DF2": -1.8, "RPBE": -5.8, "ωB97M-V": -4.2}, "spread_in_decades": 3.3}, {"celsius": 200, "log10_per_second": {"r²SCAN+rVV10": 0.5, "CCSD(T) on a cluster": -1.6, "HSE06-D3(BJ)": -0.6, "rev-vdW-DF2": 0.9, "RPBE": -2.2, "ωB97M-V": -0.9}, "spread_in_decades": 2.5}, {"celsius": 300, "log10_per_second": {"r²SCAN+rVV10": 2.3, "CCSD(T) on a cluster": 0.6, "HSE06-D3(BJ)": 1.4, "rev-vdW-DF2": 2.7, "RPBE": 0.1, "ωB97M-V": 1.1}, "spread_in_decades": 2.1}, {"celsius": 400, "log10_per_second": {"r²SCAN+rVV10": 3.6, "CCSD(T) on a cluster": 2.1, "HSE06-D3(BJ)": 2.9, "rev-vdW-DF2": 3.9, "RPBE": 1.7, "ωB97M-V": 2.6}, "spread_in_decades": 1.8}]}, {"of": "Backwards from the path's end over saddle 2. The molecule can desorb instead, so this doesn't rank gases by how readily they react.", "rates": [{"celsius": 100, "log10_per_second": {"r²SCAN+rVV10": -1.8, "CCSD(T) on a cluster": -5.4, "HSE06-D3(BJ)": -2.4, "rev-vdW-DF2": -1.1, "RPBE": null, "ωB97M-V": -3.9}, "spread_in_decades": 4.3}, {"celsius": 200, "log10_per_second": {"r²SCAN+rVV10": 0.9, "CCSD(T) on a cluster": -2.0, "HSE06-D3(BJ)": 0.4, "rev-vdW-DF2": 1.4, "RPBE": null, "ωB97M-V": -0.7}, "spread_in_decades": 3.4}, {"celsius": 300, "log10_per_second": {"r²SCAN+rVV10": 2.6, "CCSD(T) on a cluster": 0.3, "HSE06-D3(BJ)": 2.2, "rev-vdW-DF2": 3.1, "RPBE": null, "ωB97M-V": 1.3}, "spread_in_decades": 2.8}, {"celsius": 400, "log10_per_second": {"r²SCAN+rVV10": 3.8, "CCSD(T) on a cluster": null, "HSE06-D3(BJ)": 3.5, "rev-vdW-DF2": null, "RPBE": null, "ωB97M-V": null}}]}]}, "notes": ["A separate search over sites and conformers found no product of this equation alone that lies more than 0.05 eV below this path's."], "states": {"about": "All of these are r²SCAN+rVV10's, unless a key names another method. An atom's number is its place in the cell, and a bonded neighbour is any atom within about 1.3 times the sum of the covalent radii, which at a saddle can be a mere contact. Energies count from the surface before the step, with any arriving gas far away. An imaginary wavenumber is from DFT's curvature along a direction that the optimiser's model gave, so its size is a lower limit. Stiff vibrations are the harmonic ones above 1300 cm⁻¹, of the atoms around the reacting bonds alone. A slab's gap and edges are those of the whole thin slab at its k-points, surface states and underside included, so they aren't the material's own. Where a molecule has no bound empty level, its LUMO is a state of its box. The dipole is the whole cell's, and is positive where its positive end is on top.", "in_order": [{"state": "the surface before the step", "is": "a minimum", "energy_eV": 0.0, "lengths_Å": {"H99–Cl104": 3.77, "Si101–O96": 4.07, "H97–O98": 2.89, "O98–H99": 0.97, "Si101–Cl104": 2.04, "O96–H97": 0.96}, "stiff_vibrations_per_cm": [3525, 3778], "bonded_neighbours_Å": {"O96": "H97 0.96, Si72 1.63", "H97": "O96 0.96", "O98": "H99 0.97, Si74 1.60", "H99": "O98 0.97", "Si101": "O100 1.61, Cl102 2.01, Cl103 2.02, Cl104 2.04", "Cl104": "Si101 2.04"}, "bader_charges_e": {"O96": -1.44, "H97": 0.62, "O98": -1.49, "H99": 0.66, "Si101": 3.13, "Cl104": -0.76}, "gap_eV": {"r²SCAN+rVV10": 6.27, "HSE06-D3(BJ)": 7.41}, "band_edges_from_the_vacuum_eV": {"r²SCAN+rVV10": {"highest_filled": -8.2, "lowest_empty": -1.93}, "HSE06-D3(BJ)": {"highest_filled": -9.13, "lowest_empty": -1.73}}, "dipole_e_Å": -0.5}, {"state": "the path's start", "is": "a minimum", "energy_eV": 0.03, "lengths_Å": {"H99–Cl104": 3.1, "Si101–O96": 3.31, "H97–O98": 1.7, "O98–H99": 0.96, "Si101–Cl104": 2.05, "O96–H97": 0.97}}, {"state": "saddle 1", "is": "a saddle", "energy_eV": 1.02, "lengths_Å": {"H99–Cl104": 2.22, "Si101–O96": 2.02, "H97–O98": 1.61, "O98–H99": 0.97, "Si101–Cl104": 2.16, "O96–H97": 1.0}, "angles_deg": {"O98–H99–Cl104": 129, "Si101–Cl104–H99": 103, "Cl104–Si101–O96": 83, "H97–O96–Si101": 112, "H99–O98–H97": 99, "O96–H97–O98": 163}, "imaginary_wavenumber_per_cm": 30, "stiff_vibrations_per_cm": [1329, 2981, 3661], "bonded_neighbours_Å": {"O96": "H97 1.00, Si72 1.68, Si101 2.02", "H97": "O96 1.00", "O98": "H99 0.97, Si74 1.62", "H99": "O98 0.97", "Si101": "O100 1.66, O96 2.02, Cl102 2.05, Cl103 2.11, Cl104 2.16", "Cl104": "Si101 2.16"}, "bader_charges_e": {"O96": -1.54, "H97": 0.68, "O98": -1.46, "H99": 0.64, "Si101": 3.1, "Cl104": -0.74}, "gap_eV": {"r²SCAN+rVV10": 5.34, "HSE06-D3(BJ)": 6.25}, "dipole_e_Å": -0.91}, {"state": "intermediate 1", "is": "a minimum", "energy_eV": 1.01, "lengths_Å": {"H99–Cl104": 2.28, "Si101–O96": 1.91, "H97–O98": 1.56, "O98–H99": 0.97, "Si101–Cl104": 2.19, "O96–H97": 1.02}}, {"state": "saddle 2", "is": "a saddle", "energy_eV": 1.13, "lengths_Å": {"H99–Cl104": 1.91, "Si101–O96": 1.76, "H97–O98": 1.12, "O98–H99": 1.02, "Si101–Cl104": 2.34, "O96–H97": 1.31}, "angles_deg": {"O98–H99–Cl104": 140, "Si101–Cl104–H99": 90, "Cl104–Si101–O96": 86, "H97–O96–Si101": 110, "H99–O98–H97": 98, "O96–H97–O98": 165}, "imaginary_wavenumber_per_cm": 184, "stiff_vibrations_per_cm": [1406, 1702, 2787], "bonded_neighbours_Å": {"O96": "Si72 1.67, Si101 1.76", "H97": "O98 1.12", "O98": "H99 1.02, H97 1.12, Si74 1.66", "H99": "O98 1.02", "Si101": "O100 1.69, O96 1.76, Cl102 2.06, Cl103 2.09, Cl104 2.34", "Cl104": "Si101 2.34"}, "bader_charges_e": {"O96": -1.62, "H97": 0.67, "O98": -1.44, "H99": 0.65, "Si101": 3.13, "Cl104": -0.71}, "gap_eV": {"r²SCAN+rVV10": 5.03, "HSE06-D3(BJ)": 5.9}, "dipole_e_Å": -1.12}, {"state": "the path's end", "is": "a minimum", "energy_eV": 0.12, "lengths_Å": {"H99–Cl104": 1.3, "Si101–O96": 1.65, "H97–O98": 0.97, "O98–H99": 1.88, "Si101–Cl104": 4.39, "O96–H97": 1.81}, "stiff_vibrations_per_cm": [2729, 3612], "bonded_neighbours_Å": {"O96": "Si101 1.65, Si72 1.65", "H97": "O98 0.97", "O98": "H97 0.97, Si74 1.61", "H99": "Cl104 1.30", "Si101": "O100 1.62, O96 1.65, Cl102 2.01, Cl103 2.02", "Cl104": "H99 1.30"}, "bader_charges_e": {"O96": -1.67, "H97": 0.64, "O98": -1.47, "H99": 0.36, "Si101": 3.21, "Cl104": -0.38}, "gap_eV": {"r²SCAN+rVV10": 5.55, "HSE06-D3(BJ)": 6.48}, "dipole_e_Å": -0.96}, {"state": "the surface after the step", "is": "a minimum", "lengths_Å": {"Si101–O96": 1.64, "H97–O98": 0.97, "O96–H97": 1.87}, "stiff_vibrations_per_cm": [3724], "bonded_neighbours_Å": {"O96": "Si101 1.64, Si72 1.65", "H97": "O98 0.97", "O98": "H97 0.97, Si74 1.60", "Si101": "O100 1.62, O96 1.64, Cl103 2.02, Cl102 2.02"}, "bader_charges_e": {"O96": -1.67, "H97": 0.64, "O98": -1.46, "Si101": 3.21}, "gap_eV": {"r²SCAN+rVV10": 6.34, "HSE06-D3(BJ)": 7.46}, "band_edges_from_the_vacuum_eV": {"r²SCAN+rVV10": {"highest_filled": -8.42, "lowest_empty": -2.07}, "HSE06-D3(BJ)": {"highest_filled": -9.33, "lowest_empty": -1.87}}, "dipole_e_Å": -0.64}, {"state": "the leaving gas", "is": "a molecule of HCl", "lengths_Å": {"H99–Cl104": 1.28}, "stiff_vibrations_per_cm": [2969], "bonded_neighbours_Å": {"H99": "Cl104 1.28", "Cl104": "H99 1.28"}, "bader_charges_e": {"H99": 0.29, "Cl104": -0.29}, "homo_lumo_gap_eV": {"r²SCAN+rVV10": 7.77, "HSE06-D3(BJ)": 8.29}}]}, "structures": {"about": "Positions in Å of the reacting groups and the atoms that hold them, with the vacuum along +z. The slab is periodic in its plane, so two bonded atoms may be printed a cell apart. The minima and saddles are r²SCAN+rVV10's.", "the path's start": "Si72 8.24 6.38 14.73; Si74 7.41 1.82 14.84; O96 8.47 5.06 15.59; H97 7.81 4.37 15.78; O98 7.21 2.81 16.11; H99 7.40 2.49 16.99; O100 11.38 5.33 15.83; Si101 11.23 5.01 17.40; Cl102 10.14 6.41 18.36; Cl103 13.08 4.90 18.22; Cl104 10.35 3.19 17.65", "saddle 1": "Si72 8.28 6.55 14.73; Si74 7.38 1.91 14.79; O96 8.56 5.23 15.72; H97 7.90 4.49 15.79; O98 7.22 3.04 15.95; H99 7.44 2.87 16.87; O100 11.03 5.34 15.72; Si101 10.08 5.02 17.04; Cl102 10.21 6.80 18.05; Cl103 11.43 3.52 17.67; Cl104 8.54 4.17 18.29", "saddle 2": "Si72 8.29 6.50 14.70; Si74 7.45 1.88 14.78; O96 8.55 5.14 15.63; H97 7.78 4.08 15.67; O98 7.31 3.09 15.91; H99 7.43 3.13 16.93; O100 11.01 5.42 15.86; Si101 9.75 5.06 16.92; Cl102 9.91 6.75 18.07; Cl103 10.65 3.25 17.45; Cl104 7.98 4.36 18.28", "the path's end": "Si72 8.26 6.53 14.72; Si74 7.37 1.89 14.83; O96 8.51 5.21 15.69; H97 7.42 3.79 15.96; O98 7.14 2.87 16.09; H99 6.65 2.98 17.90; O100 11.10 5.46 15.89; Si101 9.77 5.10 16.74; Cl102 9.50 6.40 18.25; Cl103 9.96 3.24 17.48; Cl104 6.48 3.43 19.11"}, "run_times": ["search for the lowest product with the learned potential PET-MAD and D3(BJ), 2 runs (104 to 106 atoms): 528 to 965 s each on 16 vCPUs (AMD EPYC).", "first guesses at the step's saddles with the learned potential PET-MAD and D3(BJ), 2 runs (104 to 106 atoms): 374 to 781 s each on 16 vCPUs (AMD EPYC).", "relaxations with a learned potential, and not DFT, 2 runs (102 to 104 atoms): 10 to 41 s each on one shared H100.", "checks of the proposed structures with the learned potential PET-MAD and D3(BJ), 3 runs (104 to 106 atoms): 36 to 122 s each on 8 vCPUs (AMD EPYC, Intel Xeon).", "r²SCAN+rVV10 relaxation in our DFT code, with the learned potential PET-MAD choosing the steps, 10 runs (101 to 104 atoms): 42 to 88 s each on 16 vCPUs (AMD EPYC).", "r²SCAN+rVV10 single point in our DFT code, with a search for lower electronic states, 15 runs (101 to 104 atoms): 40 to 84 s each on 16 vCPUs (AMD EPYC, Intel Xeon).", "r²SCAN+rVV10 relaxation of a molecule in our DFT code, with the learned potential PET-MAD choosing the steps, 2 runs (2 to 5 atoms): 14 to 17 s each on 8 vCPUs (AMD EPYC).", "r²SCAN+rVV10 single point of a molecule in our DFT code, with a search for lower electronic states, 2 runs (2 to 5 atoms): 19 to 21 s each on 8 vCPUs (AMD EPYC).", "search for the step's paths with the learned potential PET-MAD and D3(BJ) (104 atoms): 4,741 s on 16 vCPUs (Intel Xeon).", "searches for saddles and their ends with a learned potential, and not DFT, 3 runs (104 atoms): 16 to 189 s each on one shared H100.", "turning groups about their bonds, with no energies: 2 s on 4 vCPUs (AMD EPYC).", "r²SCAN+rVV10 search for saddles and their ends in our DFT code, with the learned potential PET-MAD choosing the steps (104 atoms): 1,252 s on 16 vCPUs (AMD EPYC).", "rev-vdW-DF2 single point of a molecule in our DFT code, with a search for lower electronic states (2 atoms): 19 s on 8 vCPUs (AMD EPYC).", "RPBE single point of a molecule in our DFT code, with a search for lower electronic states (2 atoms): 10 s on 8 vCPUs (Intel Xeon).", "HSE06-D3(BJ) single point of a molecule in our DFT code, with a search for lower electronic states (2 atoms): 20 s on 8 vCPUs (AMD EPYC).", "ωB97M-V single point of a molecule in our DFT code, with a search for lower electronic states (2 atoms): 46 s on 8 vCPUs (AMD EPYC).", "rev-vdW-DF2 single point in our DFT code, with a search for lower electronic states (104 atoms): 46 s on 16 vCPUs (Intel Xeon).", "RPBE single point in our DFT code, with a search for lower electronic states (104 atoms): 24 s on 16 vCPUs (AMD EPYC).", "HSE06-D3(BJ) single point in our DFT code, with a search for lower electronic states (104 atoms): 20 s on one H200.", "ωB97M-V single point in our DFT code, with a search for lower electronic states (104 atoms): 30 s on one H200.", "rev-vdW-DF2 single points on 4 structures in our DFT code, with a search for lower electronic states (104 atoms): 180 s on 16 vCPUs (Intel Xeon).", "RPBE single points on 4 structures in our DFT code, with a search for lower electronic states (104 atoms): 101 s on 16 vCPUs (AMD EPYC).", "HSE06-D3(BJ) single points on 4 structures in our DFT code, with a search for lower electronic states (104 atoms): 49 s on one H200.", "ωB97M-V single points on 4 structures in our DFT code, with a search for lower electronic states (104 atoms): 107 s on one H200.", "r²SCAN+rVV10 force constants by finite differences in our DFT code, 5 runs (102 to 104 atoms): 486 to 954 s each on 16 vCPUs (AMD EPYC, Intel Xeon).", "r²SCAN+rVV10 force constants by finite differences in our DFT code (2 atoms): 38 s on 8 vCPUs (AMD EPYC).", "single points of a molecule or a capped cluster in HSE06-D3(BJ), ωB97M-V, r²SCAN+rVV10, in a triple-zeta basis, in our DFT code, 6 runs (2 to 18 atoms): 5 to 20 s each on 8 vCPUs (AMD EPYC, Intel Xeon).", "CCSD(T) of a molecule or a capped cluster in a triple-zeta basis, with MP2 in a quadruple-zeta one, in our DFT code, 5 runs (16 to 18 atoms): 52 to 142 s each on 16 vCPUs (AMD EPYC).", "CCSD(T) of a molecule or a capped cluster in a triple-zeta basis, with MP2 in a quadruple-zeta one, in our DFT code (2 atoms): 6 s on 8 vCPUs (AMD EPYC)."]}